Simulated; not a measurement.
{"formula": "Ru5Ga4Ge", "space_group": "P4/mmm", "property": "orbital make-up of the electronic states", "method": {"name": "r²SCAN, with Löwdin's projections of the states", "program": "our DFT code", "known_error": "In our tests on 61 crystals, our DFT code and VASP agreed within 0.05 eV on a centre and 1 point on a share nine times in ten, but another choice of orbitals often changes a share by 10 to 60% of itself, and typically moves a centre by 0.1 eV, or by 0.3 for an early metal's d and 0.7 for a metal's p."}, "notes": ["Our DFT code projects the states on free atoms' orbitals, made orthogonal by Löwdin's method, and our own script averages over energy, so counts and shares are approximate.", "A shell's centre is the mean energy of the middle 80% of its filled states, over all its element's atoms, and its marks are the means around their 10% and 90% points. Its count includes its share of the bonds, so a formally empty shell has one too.", "Energies are from the Fermi level, and states are counted down to −12 eV, or −17 for Ga 4s, Ga 4p, Ge 4s and Ge 4p. A shell may have gaps between its marks, so its centre is a mean and needn't be a level. Weight in a distant band can pull a mark far out, and the centre too.", "Densities of states are of both spins, and are converged to about 5%, except beside narrow peaks and in dips. Those at the Fermi level are averaged over about 0.1 eV, so beside a steep edge they take in its tail.", "The rest of the states lies in shells that aren't named, such as most elements' outer s, or in no orbital, as between the atoms. Most metals' empty p shells aren't projected on, so their neighbours' counts and shares take in part of that weight."], "values": {"filled_shells": {"Ru 4d": {"electrons_per_atom": 7.5, "centre_eV": -2.16, "lower_mark_eV": -5.2, "upper_mark_eV": -0.4}, "Ga 4s": {"electrons_per_atom": 0.9, "centre_eV": -7.5, "lower_mark_eV": -9.6, "upper_mark_eV": -4.6}, "Ga 4p": {"electrons_per_atom": 2.0, "centre_eV": -4.04, "lower_mark_eV": -8.1, "upper_mark_eV": -1.2}, "Ge 4s": {"electrons_per_atom": 1.2, "centre_eV": -9.79, "lower_mark_eV": -11.8, "upper_mark_eV": -4.9}, "Ge 4p": {"electrons_per_atom": 2.5, "centre_eV": -4.6, "lower_mark_eV": -8.2, "upper_mark_eV": -1.6}}, "states_at_the_fermi_level_per_eV_per_atom": 0.77, "mean_states_per_eV_per_atom_in_ranges_from_the_fermi_level": {"−1.5 to 0 eV": 1.12, "−0.3 to 0 eV": 0.88, "0 to 0.3 eV": 0.52, "0 to 1.5 eV": 0.27}, "shares_at_the_fermi_level_percent": {"Ru 4d": 88, "Ga 4p": 6, "Ge 4p": 1, "Ga 4s": 1, "Ge 4s": 1, "the rest": 3}, "states_at_the_fermi_level_per_eV_per_atom_of_its_element": {"Ru 4d": 1.36, "Ga 4s": 0.014, "Ga 4p": 0.12, "Ge 4s": 0.044, "Ge 4p": 0.11}}, "structure": {"cell": {"a": 2.998, "c": 15.008}, "sites": [["Ru", "1a", 0, 0, 0], ["Ru", "2g", 0, 0, 0.2001], ["Ru", "2g", 0, 0, 0.4028], ["Ga", "2h", 0.5, 0.5, 0.0998], ["Ga", "2h", 0.5, 0.5, 0.2983], ["Ge", "1d", 0.5, 0.5, 0.5]], "relaxed_in": "r²SCAN", "starting_structure": "a calculated one from the Alexandria database"}, "ground_state": {"method": "r²SCAN", "program": "our DFT code", "energy_above_hull_meV_per_atom": 4, "magnetic_order": "none"}, "notes_on_the_results": {"notes": ["Within 1.5 eV of the Fermi level the density of states, per eV and atom and averaged over about 0.1 eV, is highest (1.29) at −0.85 eV. It stays above half of that from −2.38 to +0.08 eV, which reaches beyond those 1.5 eV. Within 1.5 eV of the Fermi level it is lowest (0.17) at +1.25 eV."]}, "run_times": {"this_property": ["Our DFT code, r²SCAN single point with density of states (10 atoms, 432 k-points, 2,420-point k-mesh for the density of states): 15 s on 16 vCPUs (AMD EPYC)."]}}